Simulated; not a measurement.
{"formula": "SrMg5Sb4", "space_group": "P-3m1", "property": "effective masses", "method": {"name": "r²SCAN+rVV10 without spin–orbit coupling or phonons, as the bare bands' conductivity masses, averaged over each edge's carriers at 300 K", "program": "The DFT code and BoltzTraP2 26.3.1", "known_error": "In our tests against HSE06 with spin–orbit coupling, r²SCAN's mean masses were 8% off for the electrons of 12 semiconductors and 13% off for the holes of nine, which were mostly too light."}, "notes": ["A carrier's mass is the harmonic mean over directions.", "The distance to the next band is the least at one k-point, among the states within 0.1 eV of the edge.", "Spin–orbit coupling on its heavy atoms can change the masses markedly.", "The remaining notes are on the crystal's structure and ground state.", "Without spin–orbit coupling, a narrow gap in r²SCAN+rVV10 of a compound of Sb, Te, Hg or Tl can be too wide as well as too narrow.", "With spin–orbit coupling a gap in r²SCAN+rVV10 is usually too narrow, so it needn't be nearer the real one than the gap without."], "values": {"electron_mass_mₑ": 0.33, "electron_masses_by_direction_mₑ": {"in the ab plane": 0.24, "along c": 1.0}, "electron_density_of_states_mass_mₑ": 1.4, "effective_density_of_conduction_states_at_300_K_per_cm3": 4.2e+19, "conduction_bottom_at": "M", "distance_to_the_next_conduction_band_eV": 0.28, "hole_mass_mₑ": 0.32, "hole_masses_by_direction_mₑ": {"in the ab plane": 0.91, "along c": 0.14}, "hole_density_of_states_mass_mₑ": 0.45, "effective_density_of_valence_states_at_300_K_per_cm3": 7.6e+18, "valence_top_at": "Γ", "distance_to_the_next_valence_band_eV": 0.14}, "structure": {"cell": {"a": 4.63, "c": 15.051}, "sites": [["Sr", "1a", 0, 0, 0], ["Mg", "1b", 0, 0, 0.5], ["Mg", "2d", "1/3", "2/3", 0.1972], ["Mg", "2d", "1/3", "2/3", 0.6722], ["Sb", "2d", "1/3", "2/3", 0.3914], ["Sb", "2d", "1/3", "2/3", 0.8648]], "relaxed_in": "r²SCAN+rVV10", "starting_structure": "a calculated one, made by putting other elements into a structure from the Materials Project or the Crystallography Open Database and relaxing it with the learned potential PET-OMat"}, "ground_state": {"method": "r²SCAN+rVV10", "program": "dft", "energy_above_hull_meV_per_atom": 8, "magnetic_order": "none"}, "run_times": {"this_property": ["r²SCAN+rVV10 single point with band energies, 2 runs (10 atoms, 98 k-points): 8 s (bands at 1 k-point) and 15 s (bands at 27 k-points) on 4 vCPUs (AMD EPYC).", "r²SCAN+rVV10 single point with band energies, 5 runs (10 atoms, 98 k-points): from 11 s (bands at 259 k-points) to 16 s (bands at 256 k-points) on 16 vCPUs (AMD EPYC), summing to 64 s.", "BoltzTraP2, band interpolation and Boltzmann transport (10 atoms, 6 bands, 654 irreducible k-points): 15 s on 4 vCPUs (Intel Xeon).", "Together these used 20 vCPU-minutes."]}}